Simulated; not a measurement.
{"formula": "NaAuSiH6", "space_group": "P1", "property": "spin–orbit splittings at the band edges", "method": {"name": "r²SCAN with spin–orbit coupling", "program": "dft", "known_error": "In our tests on 11 semiconductors with no atom heavier than tellurium, r²SCAN's split-off energies were typically 5% under the measured ones (in Carrier and Wei, arXiv:cond-mat/0403409), while its gaps are usually too narrow, and its spin splittings have had only one test against measurement (Sakano et al., arXiv:1205.3005)."}, "notes": ["The bands, and so the gap, were made self-consistent with spin–orbit coupling, with no atom moved.", "Coordinates of k are in the reciprocal axes of the conventional cell.", "The remaining notes are on the crystal's structure and ground state.", "The gap in r²SCAN+rVV10 is typically 20 to 30% too narrow, by our tests.", "With spin–orbit coupling a gap in r²SCAN+rVV10 is usually too narrow, so it needn't be nearer the real one than the gap without."], "structure": {"cell": {"a": 4.142, "b": 5.23, "c": 6.677, "alpha": 111.11, "beta": 91.66, "gamma": 107.17}, "sites": [["Na", "1a", 0, 0, 0], ["Au", "1a", 0.3219, 0.5315, 0.911], ["Si", "1a", 0.6426, 0.5913, 0.4423], ["H", "1a", 0.1861, 0.1871, 0.7565], ["H", "1a", 0.3303, 0.3308, 0.3591], ["H", "1a", 0.4622, 0.8811, 0.066], ["H", "1a", 0.544, 0.8567, 0.5211], ["H", "1a", 0.8547, 0.5889, 0.2655], ["H", "1a", 0.845, 0.5703, 0.621]], "relaxed_in": "r²SCAN+rVV10", "starting_structure": "a calculated one from the Alexandria database"}, "values": {"r²SCAN_gap_without_the_coupling_eV": 3.53, "r²SCAN_gap_with_the_coupling_eV": 3.34, "valence_top_at": "zone-boundary point k = (0, 0.5, −0.5)", "conduction_bottom_at": "near k = (0.48, 0.02, −0.07)", "valence_spin_splitting_meV": 0, "valence_spin_splitting_coefficient_α_eV_Å": 0.12, "conduction_spin_splitting_meV": 87, "conduction_spin_splitting_coefficient_α_eV_Å": 0.62}, "ground_state": {"method": "r²SCAN+rVV10", "program": "dft", "energy_above_hull_meV_per_atom": 72, "magnetic_order": "none"}, "notes_on_the_results": {"notes": ["Without the coupling, neither edge is a threefold level that lies clear of the other bands, so no split-off energy is given.", "Spins at the valence edge: the band's two branches lie within 1 meV of each other. Near the zone-boundary point k = (0, 0.5, −0.5) they part by 2αk, with a linear coefficient α of 0.12 eV Å roughly along [0 0 1], 0.07 roughly along [1 0 0], and next to nothing at right angles to both. The spins mix Rashba's pattern with Dresselhaus's. Their component along any one axis makes up at most 77% of their squared length, with each direction of k weighted by its splitting squared. Rashba's pattern makes up 55% of the spins' squared length, with the same weights.", "Spins at the conduction edge: the band's two branches lie 87 meV apart. The edge lies 0.077 Å⁻¹ from the zone-boundary point k = (0.5, 0, 0), where time reversal makes them meet, and 26 meV lower than the band there. Near that point they part by 2αk, with a linear coefficient α of 0.62 eV Å roughly along [2 0 3], 0.23 roughly along [1 2 0], and next to nothing at right angles to both. The spins mix Rashba's pattern with Dresselhaus's. Their component along any one axis makes up at most 89% of their squared length, with each direction of k weighted by its splitting squared. Rashba's pattern makes up 16% of the spins' squared length, with the same weights."]}, "run_times": {"this_property": ["r²SCAN single point (9 atoms, 72 k-points): 7 s on 4 vCPUs (Intel Xeon).", "r²SCAN single point (9 atoms, 315 k-points): 6 s on 16 vCPUs (AMD EPYC).", "r²SCAN single point with band energies (9 atoms, 72 k-points, bands at 252 k-points): 8 s on 16 vCPUs (Intel Xeon).", "r²SCAN single point with band energies, 2 runs (9 atoms, 72 k-points): 9 s (bands at 30 k-points) and 10 s (bands at 45 k-points) on 4 vCPUs (Intel Xeon).", "r²SCAN+SOC single point with band energies (9 atoms, 72 k-points, with a search for the band edges over many further k-points): 14 s on 16 vCPUs (Intel Xeon).", "Together these used 9.2 vCPU-minutes."]}}